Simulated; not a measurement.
{"formula": "Y2Rh2Al", "space_group": "C2/c", "property": "optical response and colour of a metal", "method": {"name": "r²SCAN", "program": "dft", "known_error": "In our tests on 21 metals, its reflectance near 633 nm missed the measured one by 4 percentage points in the median, but by 19 to 28 in copper, TiN and AuAl₂, and in an earlier test by 38 in VN."}, "notes": ["The spectrum is that of independent particles, without local fields or spin–orbit coupling. The free electrons' damping isn't calculated, but taken as 0.1 eV. The transitions between bands are smeared by 0.1 eV, and their lifetimes, which would smooth peaks and dips, are left out.", "A reflectance is a flat surface's at normal incidence, and the colour is that of its mirror reflection in daylight. They and ε are means over polarisations. The film is free-standing and has that mean ε, and the sunlight is AM1.5G. The sphere is far smaller than the wavelength, and a value for a range is a mean over photon energy.", "The lowest plasmon is taken as the first energy at which ε₁ rises through zero with an ε₂ under 2, or under 5 if that zero is sharp. The strongest peak of energy loss can lie far higher. Over 8 eV ε₁ often grazes zero, so the plasmon can be many eV wide, and another zero could have counted. Its energy hasn't been tested against measurement."], "caution": "The crystal's structure or ground state is in some doubt; see the notes after the results.", "values": {"unscreened_plasma_energy_of_free_electrons_eV": 2.53, "least_unscreened_plasma_energy_over_polarisations_eV": 1.82, "polarisation_of_plasmon_and_onset": "in the direction in which the crystal conducts best", "lowest_plasmon_eV": 13.37, "interband_onset_eV": null, "reflectance_percent": {"450 nm": 49, "550 nm": 49, "633 nm": 52, "650 nm": 53}, "permittivity_at_633_nm": {"ε1": -0.61, "ε2": 17}, "interband_ε2": {"0.5 eV": 78, "0.75 eV": 49, "1 eV": 40, "1.25 eV": 30, "1.5 eV": 21, "2 eV": 17, "3 eV": 15, "5 eV": 6.4}, "plasmonic_quality_−ε1/ε2_at_633_nm": 0.04, "colour_CIELAB": {"L*": 76, "a*": 1, "b*": 1, "C*": 1}, "sunlight_absorbed_by_an_opaque_piece_percent": 43, "daylight_through_a_10_nm_film_percent": 27, "width_of_hyperbolic_range_eV": 0.0, "absorption_of_a_small_sphere_in_water_um2_per_um3": {"400 to 700 nm": 16, "700 to 1350 nm": 5.3}, "mean_interband_ε2_from_800_to_2500_nm": 40}, "structure": {"cell": {"a": 10.107, "b": 5.465, "c": 7.528, "beta": 104.1}, "sites": [["Y", "8f", 0.1472, 0.145, 0.1492], ["Rh", "8f", 0.1313, 0.3629, 0.5064], ["Al", "4e", 0, 0.6299, 0.25]], "relaxed_in": "r²SCAN", "starting_structure": "a calculated one from the Alexandria database"}, "ground_state": {"method": "r²SCAN", "program": "dft", "energy_above_hull_meV_per_atom": 11, "magnetic_order": "none"}, "notes_on_the_results": {"notes": ["The free electrons' plasma energy is 2.53 eV (3.1 at 6° from c, 2.5 along b and 1.8 nearly perpendicular to the bc plane). The plasmon is given for light polarised in the direction in which the crystal conducts best. With the transitions between bands, the lowest plasmon lies at 13.37 eV, where that polarisation's ε₁ rises through zero and ε₂, with the free electrons' part, is 1.1.", "For light polarised in the direction in which the crystal conducts best, the ε₂ of the transitions between bands is already over 1 at 0.3 eV, the lowest energy that is looked at, so no onset is given. A clear window, in which it stays under 1 just above the plasmon, is looked for only where the plasmon lies under 5 eV.", "At 633 nm, by axis, ε is −5.3 + 17i at 19° from c, 0.49 + 15i along b and 2.9 + 20i at 33° from a. Depending on the polarisation, the reflectance runs from 48 to 57%, a contrast of 8 points by the unrounded values.", "The absorption of a small sphere of it in water has no strong, clear peak between 0.5 and 5 eV, but rises to 76 μm² per μm³ by 5 eV. The sphere's plasmon needs ε₁ near −3.5 and a small ε₂.", "From 0.3 eV, the lowest energy that is looked at, to 3.18 eV, ε₁ is negative for one polarisation and positive for another, and that is the widest of several such stretches. But to count as hyperbolic it has to be larger in size than ε₂ in both, and no such range is 0.05 eV wide. Within that stretch it comes nearest at 0.84 eV, where ε is −23 + 68i nearly perpendicular to the ab plane and 13 + 38i at 4° from a.", "The remaining notes are on the crystal's structure and ground state.", "The crystal lies 11 meV per atom above another structure of this formula, one from Alexandria in space group Immm."]}, "run_times": {"this_property": ["r²SCAN single point with independent-particle optics (10 atoms, 300 k-points, 150-point k-mesh for the optics, 160 bands, k·p interpolation between the k-points): 56 s on 16 vCPUs (AMD EPYC)."]}}